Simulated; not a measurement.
{"formula": "YAgP2S6", "space_group": "P-31c", "property": "Seebeck coefficient against doping and temperature", "of": {"carriers": "holes"}, "method": {"name": "Boltzmann equation at a constant relaxation time, on HSE06's bands with spin–orbit coupling, as our own script fitted them to its levels and r²SCAN's", "program": "The DFT code and BoltzTraP2 26.3.1", "known_error": "In our only tests with gaps over 1 eV in r²SCAN, on three oxides and TiCoSb, whose gaps reach 2.2 eV, it fell short of all 14 measured coefficients, typically by a third. Our checks add no k-points between the lines that a note describes, so a value can occasionally be off by several times what they show, above all where many bands cross near an edge, as in a supercell."}, "notes": ["Each mass is that of one parabolic band with as many holes and the same conductivity or Seebeck coefficient.", "The values without an axis are for grains of all orientations side by side.", "While one sign of carrier conducts, the coefficient depends on how the relaxation time changes with energy, and not on its length. The second set of values has scattering in proportion to the density of states, which in doped crystals missed measurements by more, nearly always falling short, and sometimes had the wrong sign.", "Doping only moves the Fermi level in the static crystal's bands, which is crude at 10²¹ per cm³. Phonon drag and polarons are left out, and whether the crystal can be so doped or so heated isn't calculated.", "The remaining notes are on the crystal's structure and ground state.", "r²SCAN+rVV10 puts Cu's and Ag's filled d levels too high, so such a compound's gap is typically 0.6 to 1.1 eV too narrow, and can close."], "caution": "Some of these results are doubtful; see the notes after them.", "values": {"net_doping_per_cm3": [1e+18, 1e+19, 1e+20, 1e+21], "seebeck_coefficient_microvolt_per_K": {"300 K": [709, 511, 313, 124], "600 K": [780, 582, 384, 190], "900 K": [816, 618, 419, 222]}, "seebeck_coefficient_with_scattering_by_density_of_states_microvolt_per_K": {"300 K": [664, 466, 270, 92], "600 K": [752, 554, 356, 168], "900 K": [801, 603, 405, 212]}, "seebeck_coefficient_by_axis_microvolt_per_K": {"a": {"300 K": [703, 505, 308, 119], "600 K": [782, 584, 386, 194], "900 K": [823, 624, 426, 231]}, "c": {"300 K": [721, 522, 325, 134], "600 K": [776, 578, 380, 181], "900 K": [802, 604, 405, 205]}}, "conductivity_over_relaxation_time_1e18_per_ohm_m_s": {"300 K": [0.011, 0.11, 1.0, 8.6], "600 K": [0.0071, 0.071, 0.7, 6.3], "900 K": [0.0055, 0.055, 0.55, 5.1]}, "conductivity_over_relaxation_time_by_axis_1e18_per_ohm_m_s": {"a": {"300 K": [0.011, 0.11, 1.0, 8.3], "600 K": [0.007, 0.07, 0.69, 6.2], "900 K": [0.0056, 0.056, 0.56, 5.2]}, "c": {"300 K": [0.01, 0.1, 1.0, 9.1], "600 K": [0.0073, 0.073, 0.72, 6.5], "900 K": [0.0054, 0.054, 0.54, 4.9]}}, "fermi_level_below_the_valence_band_top_eV": {"300 K": [-0.16, -0.1, -0.04, 0.04], "600 K": [-0.37, -0.25, -0.13, 0.0], "900 K": [-0.6, -0.42, -0.24, -0.05]}, "conductivity_mass_in_electron_masses": {"300 K": [2.6, 2.7, 2.7, 3.3], "600 K": [4.0, 4.0, 4.0, 4.5], "900 K": [5.1, 5.1, 5.1, 5.5]}, "seebeck_mass_in_electron_masses": {"300 K": [5.3, 5.3, 5.3, 4.7], "600 K": [4.6, 4.6, 4.6, 4.4], "900 K": [4.1, 4.1, 4.0, 3.9]}, "highest_power_factor_over_relaxation_time_1e10_W_per_m_K2_s": {"300 K": 15, "600 K": 23, "900 K": 25}, "doping_at_that_power_factor_per_cm3": {"300 K": 5e+20, "600 K": 1e+21, "900 K": 1e+21}, "seebeck_coefficient_at_that_power_factor_microvolt_per_K": {"300 K": 182, "600 K": 190, "900 K": 222}, "gap_of_these_bands_eV": 3.12}, "structure": {"cell": {"a": 6.312, "c": 13.005}, "sites": [["Ag", "2c", "1/3", "2/3", 0.25], ["Y", "2a", 0, 0, 0.25], ["P", "4f", "1/3", "2/3", 0.664], ["S", "12i", 0.0289, 0.3555, 0.6193]], "relaxed_in": "r²SCAN+rVV10", "starting_structure": "a guess, made by putting other elements into another crystal's structure, and relaxing or resizing it with learned potentials"}, "ground_state": {"method": "r²SCAN+rVV10", "program": "dft", "energy_above_hull_meV_per_atom": 3, "magnetic_order": "none"}, "notes_on_the_results": {"notes": ["The bands are r²SCAN's, corrected by a fit to HSE06's own levels at 34 k-points. Near the edges the fit misses a point that is left out of it by about 2 meV, on average.", "The bands have a gap of 3.12 eV, against a gap of 2.43 eV in r²SCAN with spin–orbit coupling.", "The sums count the calculated bands' states within 1.2 eV of the band edges, with BoltzTraP2's limit on the Fermi function's argument (fd._FD_XMAX) set to 60. For the second set, our script finds the mean squared velocity at each energy in bins of 0.005 meV, on up to eight randomly shifted k-meshes.", "BoltzTraP2 interpolated the bands from 174 k-points that symmetry leaves distinct, and misses further points near the edges by about 2 meV. The crystal's lattice planes lie up to 13.0 Å apart, so each k-point near a band edge was put on a line of 12 across the zone, at right angles to those planes. As a check, the sums were repeated with lines of half as many, and with a Fourier series that is smoother from one line to the next, each time with other random shifts. That changes the given tables of Seebeck coefficients and conductivities by 4% or less, with a coefficient's size taken as at least 86 μV/K and at most 500.", "The highest power factor is sought among the dopings of 10¹⁷ to 10²¹ per cm³ that give the coefficient the carriers' own sign, and leave the Fermi level within 0.5 eV of the gap. At 600 and 900 K it is still rising at one of those limits."]}, "run_times": {"this_property": ["r²SCAN single point, 2 runs (20 atoms): 8 s (32 k-points) and 15 s (108 k-points) on 4 vCPUs (AMD EPYC).", "r²SCAN single point with band energies, 2 runs (20 atoms, 32 k-points): 9 s (bands at 32 k-points) and 9 s (bands at 29 k-points) on 16 vCPUs (AMD EPYC).", "r²SCAN single point with band energies (20 atoms, 32 k-points, bands at 11 k-points): 14 s on 4 vCPUs (AMD EPYC).", "r²SCAN+SOC single point with band energies, 5 runs (20 atoms, 32 k-points): from 9 s (bands at 4 k-points) to 47 s (bands at 47 k-points) on 16 vCPUs (AMD EPYC), summing to 2.1 min.", "Gaussian-process model of a hybrid's correction to the bands, 3 runs: 1 to 2 s each on 4 vCPUs (Intel Xeon), summing to 4 s.", "HSE06+SOC single point with band energies, 3 runs (20 atoms, 12 k-points, light settings): from 88 s (bands at 9 k-points) to 4.5 min (bands at 12 k-points) on 32 vCPUs, summing to 7.5 min.", "r²SCAN+SOC single point with band energies, 2 runs (20 atoms, 32 k-points, bands at 51 k-points): 56 to 60 s each on 16 vCPUs (Intel Xeon).", "BoltzTraP2, band interpolation and Boltzmann transport, 3 runs (20 atoms, 16 bands): from 15 s (90 irreducible k-points) to 19 s (174 irreducible k-points) on 4 vCPUs (AMD EPYC), summing to 51 s.", "Together these used 5.3 vCPU-hours."]}}